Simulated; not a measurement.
{"formula": "In2AlMoO6", "space_group": "R3", "property": "magnetic ground state among collinear orders", "method": {"name": "r²SCAN+U (U = 2.7 eV on Mo)", "program": "our DFT code", "known_error": "On oxides and halides with a U in our tests, it told rightly whether a magnet has a net moment or is an antiferromagnet in 158 of 184, missed measured ordered moments by 0.3 μB on average, and gave an order to 10 of 11 that really have none. Its competing phases and elements may have used any of our builds. Put on one zero, their energies agreed within 0.13 meV per atom in nine of ten, but about one magnetic run in fifty ended in another state."}, "notes": ["The moments are spins alone, and a site's is that within a sphere whose radius is about 0.4 of its atom's shortest bond. That holds only a third to three quarters of a 4d or 5d ion's spin.", "In r²SCAN+U, our DFT code puts Mo₂O₃, of which our lists have no measured sample, 0.2 eV per Mo below a mixture of Mo and MoO₂, with the metal at its fitted energy. VASP, whose U acts on other orbitals, puts it 0.1 eV above. So the energy of a reaction in which trivalent Mo changes its valence is unsure by a few tenths of an eV per Mo, which can bear on the energy above the hull.", "The gap in r²SCAN+U may be too narrow, but a U on Mo or W can also open a gap in a crystal that is really a metal."], "caution": "Some of these results are doubtful; see the notes after them.", "values": {"magnetic_order": "antiferromagnetic", "kind_of_order_is_decided_in_this_method": true, "net_moment_μB_per_formula_unit": 0.0, "site_moments_μB": {"Mo": [1.75, -1.75]}, "list_of_orders": [{"order": "the ground state's order (spins opposed in 2/3 of the Mo–Mo pairs at 5.31 Å and 1/3 at 5.57 Å)", "energy_meV_per_magnetic_atom": -0.9}, {"order": "spins opposed in 2/3 of the Mo–Mo pairs at 5.31 Å and 2/3 at 5.57 Å", "energy_meV_per_magnetic_atom": -0.5}, {"order": "parallel spins", "energy_meV_per_magnetic_atom": 0}, {"order": "spins opposed in none of the Mo–Mo pairs at 5.31 Å and all at 5.57 Å", "energy_meV_per_magnetic_atom": 1.5}]}, "structure": {"cell": {"a": 5.308, "c": 13.938}, "sites": [["In", "3a", 0, 0, 0], ["In", "3a", 0, 0, 0.4982], ["Al", "3a", 0, 0, 0.7118], ["Mo", "3a", 0, 0, 0.2131], ["O", "9b", 0.0024, 0.3778, 0.4466], ["O", "9b", 0.061, 0.6882, 0.2873]], "relaxed_in": "r²SCAN+U (U = 2.7 eV on Mo)", "starting_structure": "a calculated one from the Alexandria database"}, "ground_state": {"method": "r²SCAN+U", "program": "our DFT code", "energy_above_hull_meV_per_atom": 61}, "notes_on_the_results": {"notes": ["By their coarse meshes of k-points, the list's energies can be several meV off.", "Spins are opposed in 2/3 of the Mo–Mo pairs at 5.31 Å and in 1/3 at 5.57 Å. The spins form alternating (101) layers, 4.4 Å apart.", "This is the lowest state found from five collinear starts. The list's distances and energies, per Mo, are from rougher runs with fewer k-points, on the structure relaxed from parallel spins. With the full k-points, and relaxed only where that promised a gain, this state lies 0.9 meV per Mo below parallel spins. Relaxing this order promised next to no gain, so its structure is the one to which the parallel start relaxed. The list leaves out the state without moments, which lies at +2839."]}}